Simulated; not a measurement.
{"formula": "C8H18BrLiN2O4", "space_group": "Fdd2", "property": "spin–orbit splittings at the band edges", "method": {"name": "r²SCAN with spin–orbit coupling", "program": "dft", "known_error": "In our tests on 11 semiconductors with no atom heavier than tellurium, r²SCAN's split-off energies were typically 5% under the measured ones (in Carrier and Wei, arXiv:cond-mat/0403409), while its gaps are usually too narrow, and its spin splittings have had only one test against measurement (Sakano et al., arXiv:1205.3005)."}, "notes": ["The bands, and so the gap, were made self-consistent with spin–orbit coupling, with no atom moved.", "Coordinates of k are in the reciprocal axes of the conventional cell.", "The remaining notes are on the crystal's structure and ground state.", "The gap in r²SCAN+rVV10 is typically 20 to 30% too narrow, by our tests."], "structure": {"cell": {"a": 14.186, "b": 14.751, "c": 12.225}, "sites": [["Li", "8a", 0, 0, 0.001], ["C", "16b", 0.0208, 0.1995, 0.3859], ["C", "16b", 0.0753, 0.2493, 0.041], ["C", "16b", 0.0966, 0.2369, 0.5613], ["C", "16b", 0.1008, 0.1645, 0.1046], ["O", "16b", 0.0555, 0.0931, 0.0894], ["O", "16b", 0.079, 0.4229, 0.417], ["N", "16b", 0.0176, 0.2577, 0.4853], ["H", "16b", 0.0099, 0.1295, 0.4112], ["H", "16b", 0.0296, 0.325, 0.4603], ["H", "16b", 0.0355, 0.2785, 0.8312], ["H", "16b", 0.0752, 0.3097, 0.0925], ["H", "16b", 0.0892, 0.2081, 0.3475], ["H", "16b", 0.0902, 0.1665, 0.5871], ["H", "16b", 0.0922, 0.2822, 0.6313], ["H", "16b", 0.0877, 0.4985, 0.7674], ["H", "16b", 0.12, 0.0079, 0.7284], ["Br", "8a", 0, 0, 0.5676]], "relaxed_in": "r²SCAN+rVV10", "starting_structure": "a measured one from the Crystallography Open Database"}, "values": {"r²SCAN_gap_without_the_coupling_eV": 4.93, "r²SCAN_gap_with_the_coupling_eV": 4.8, "valence_top_at": "near k = (0, 0.33, 0)", "conduction_bottom_at": "near k = (0.17, 0, 0)", "valence_spin_splitting_meV": 13, "valence_spin_splitting_coefficient_α_eV_Å": "under 0.05", "conduction_spin_splitting_meV": 1, "conduction_spin_splitting_coefficient_α_eV_Å": "under 0.05"}, "ground_state": {"method": "r²SCAN+rVV10", "program": "dft", "energy_above_hull_meV_per_atom": 120, "magnetic_order": "none"}, "notes_on_the_results": {"notes": ["Without the coupling, neither edge is a threefold level that lies clear of the other bands, so no split-off energy is given.", "Spins at the valence edge: the band's two branches lie 13 meV apart. The edge lies 0.142 Å⁻¹ from Γ, where time reversal makes them meet, and 4.5 meV higher than the band there. Near Γ they have no splitting that is linear in k, or one with a coefficient under 0.05 eV Å. The fit gives about 0.041, which is too small to be resolved here.", "Spins at the conduction edge: the band's two branches lie 1.1 meV apart. The edge lies 0.074 Å⁻¹ from Γ, where time reversal makes them meet, and under 1 meV lower than the band there. Near Γ they have no splitting that is linear in k, or one with a coefficient under 0.05 eV Å. The fit gives about 0.008, which is too small to be resolved here."]}, "run_times": {"this_property": ["r²SCAN single point (68 atoms, 16 k-points): 29 s on 4 vCPUs (AMD EPYC).", "r²SCAN single point (68 atoms, 4×4×4 k-mesh): 19 s on 16 vCPUs (AMD EPYC).", "r²SCAN single point with band energies, 2 runs (68 atoms, 16 k-points): 19 s (bands at 12 k-points) and 39 s (bands at 49 k-points) on 16 vCPUs (AMD EPYC).", "r²SCAN+SOC single point with band energies (68 atoms, 16 k-points, with a search for the band edges over many further k-points): 2.5 min on 16 vCPUs (AMD EPYC).", "Together these used 62 vCPU-minutes."]}}